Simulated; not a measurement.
{"property": "binding energies and charge levels of a defect pair", "host": "SiGe, ordered as zinc blende (the real alloy is random)", "formula": "SiGe", "space_group": "F-43m", "defect": "Ga on a site of Si next to an interstitial H", "symbol": "Ga_Si–H_i", "method": "The defects' values and the gaps are calculated by DFT, and not measured. The main ones are the hybrid HSE06's, with r²SCAN's beside them where those were obtained. The program is the DFT code, a plane-wave PAW code, at 420 eV, with one mean-value k-point in each supercell. In every functional the cell is held at r²SCAN's lattice, and the host's sites and the distances between them are r²SCAN's. At each charge r²SCAN relaxed many starts in the small cell (sites, bonds made or broken, spins and random moves), and the best of those in the main cell. HSE06 then relaxed the best few at the charges that might be stable, with further starts where a carrier might settle on one atom. In the main cell the lowest states' energies add r²SCAN's change from that k-point to a 2×2×2 mesh. Charged cells have Kumagai and Oba's correction (Phys. Rev. B 89, 195205), by our own code, with the static permittivity. Band edges are the perfect crystal's in the same functional, a hybrid's from a coarse mesh plus r²SCAN's change to a fine one, and they aren't shifted to the measured gap. As a check of the size, r²SCAN's lowest structures were relaxed again in the large cell. There is no spin–orbit coupling, dispersion term or vibrational energy. Each run's spin is collinear and fixed. Open shells with no net spin were tried only on dangling bonds in a covalent crystal, or where some moments had turned over by themselves. Holes on separate anions were mostly tried only with parallel spins, so their net spin is undecided.", "known_error": "Against 60 measured levels of pairs, most of them in Si and none a deep one in an oxide, this method's HSE06 missed by 0.09 eV on average and by at most 0.42, so close levels or spins may be in the wrong order, and 14 of the 60 came out metastable or at or beyond a band's edge. Against 18 measured binding energies HSE06 missed by 0.21 eV on average and by at most 0.74, nearly always binding too strongly. Other functionals' values weren't checked against measurements. Levels in wide-gap oxides and nitrides are probably less sure, since they move with the share of exact exchange. The large cell moved about 95% of r²SCAN's levels and bindings by 0.09 eV or less, though it tends to move a layered host's further. Searching 61 defects again, with three times the random moves, found a lower state in HSE06 for 5 of them, by 0.2 to 0.5 eV, and at 7 of 183 stable charges.", "definitions": "The two parts are nearest neighbours of their kinds of site, and an interstitial lies beside its partner or on an atom beside it. A binding energy is the separate parts' energy less the pair's, so it's positive where they attract. At a fixed charge the parts share it in the cheapest way that their counted states allow, which may leave a hole (h⁺) or an electron (e⁻) to the crystal. At a given Fermi level each has its own stable charge, and electrons come and go at that level. A neutral defect is the lowest of its neutral state and its charged ones with their carriers given to the crystal, at the band's edge or self-trapped. Each charge has the lowest sites, shape and spin that were found for it, so a level may join states on unlike sites. Levels are thermodynamic. Stable charges, structures and unlabelled values are HSE06's. A level at or just beyond an edge is of a localised state, and may lie inside the real gap, above all where HSE06's is too narrow. Another functional's values are for the same charges, from its own valence band, and may lie outside its own gap. They're left out where no such state was obtained in it, or its lowest isn't counted. A state isn't counted if a carrier has over 30% of its weight spread on the far half of the atoms, so shallow, hydrogen-like levels are missing, and such a donor or acceptor shows as charged across the gap. Nor is one in which the host breaks down at an extreme charge, by joining its anions with more holes than the parts bring or by further atoms leaving their sites, though most that have a milder charge's shape do count, as do most pairs with v_O at +2. Such states weren't searched in full. A state's energy is its cell's less the perfect cell's, with its electrons exchanged at the valence band's top and no reservoir for its atoms. Its nearest atoms are in Å from its middle. An atom's moment is the spin in its share of the cell, which can be a neighbour's dangling bond's. A small v is a vacancy.", "notes_with_values_in_HSE06_unless_they_name_another_method": [], "band_gap_eV": {"HSE06": 1.1, "r2SCAN": 0.77}, "binding_energies": {"at_fixed_charge": [{"reaction": "Ga_Si(-1) + H_i(+1) → Ga_Si–H_i(0)", "binding_eV": {"HSE06": 0.77, "r2SCAN": 0.74, "r2SCAN_in_the_large_cell": 0.74}}, {"reaction": "Ga_Si(-1) + H_i(-1) → Ga_Si–H_i(-2)", "binding_eV": {"HSE06": -0.34, "r2SCAN": -0.32, "r2SCAN_in_the_large_cell": -0.32}}], "by_fermi_level_in_HSE06": [{"fermi_level": "the valence band's top", "reaction": "Ga_Si(-1) + H_i(+1) → Ga_Si–H_i(0)", "binding_eV": {"HSE06": 0.77}}, {"fermi_level": "mid-gap", "reaction": "Ga_Si(-1) + H_i(-1) → Ga_Si–H_i(0) + 2 e⁻", "binding_eV": {"HSE06": 0.66}}, {"fermi_level": "the conduction band's bottom", "reaction": "Ga_Si(-1) + H_i(-1) → Ga_Si–H_i(-2)", "binding_eV": {"HSE06": -0.34}}], "between_neutral_defects_in_HSE06": {"binding_eV": {"HSE06": 1.57}, "with_their_carriers_in_the_crystal": ["Ga_Si(-1)"]}}, "stable_charges_in_HSE06": [0, -2], "charge_transition_levels": [{"transition": "(0/-2)", "above_valence_band_eV": {"HSE06": 1.05, "r2SCAN": 0.83, "r2SCAN_in_the_large_cell": 0.82}, "below_conduction_band_in_HSE06_eV": 0.05}], "levels_of_metastable_charges_between": [{"transition": "(-1/-2)", "above_valence_band_eV": {"HSE06": 0.52, "r2SCAN": 0.39}, "below_conduction_band_in_HSE06_eV": 0.57}], "parts_alone": {"Ga_Si": {"stable_charges_in_HSE06": [-1], "charge_transition_levels": []}, "H_i": {"stable_charges_in_HSE06": [1, -1], "charge_transition_levels": [{"transition": "(+1/-1)", "above_valence_band_eV": {"HSE06": 0.49, "r2SCAN": 0.29, "r2SCAN_in_the_large_cell": 0.29}, "below_conduction_band_in_HSE06_eV": 0.6}], "levels_of_metastable_charges_between": [{"transition": "(+1/0)", "above_valence_band_eV": {"HSE06": 0.8, "r2SCAN": 0.55, "r2SCAN_in_the_large_cell": 0.52}, "below_conduction_band_in_HSE06_eV": 0.3}, {"transition": "(0/-1)", "above_valence_band_eV": {"HSE06": 0.19, "r2SCAN": 0.03, "r2SCAN_in_the_large_cell": 0.06}, "below_conduction_band_in_HSE06_eV": 0.91}]}}, "states": [{"method": "HSE06, with r²SCAN's change to the finer mesh in its energy", "charge": 0, "stable_for_fermi_levels_eV": [0.0, 1.05], "net_spin_μB": 0, "structure": "One Ga lies 0.45 Å from a 4-fold site of Si, with 1 H at 1.71 Å and 3 Ge at 2.39 to 2.41 Å. One H lies between the sites, with 1 Ge at 1.57 Å and 1 Ga at 1.71 Å. Those two atoms are 1.72 Å apart.", "energy_eV": {"HSE06": -3162.183}, "of_which_Kumagai_Oba_correction_eV": 0, "nearest_atoms": ["Ga 0.42 0.61 0.42", "H -0.42 -0.61 -0.42", "Ge -1.43 -1.28 -1.43", "Ge 1.62 1.79 -1.28", "Ge -1.28 1.79 1.62", "Ge 1.63 -1.09 1.63", "Si -2.68 -2.51 0.18", "Si 0.18 -2.51 -2.68", "Si -2.64 0.37 -2.64"], "next_state_found": {"method": "HSE06", "higher_by_eV": {"HSE06": 0.38}, "net_spin_μB": 0, "structure": "One H lies between the sites, with 1 Si at 1.55 Å and 1 Ge at 1.71 Å. One Ga lies on a 4-fold site of Si, with 4 Ge at 2.41 to 2.43 Å. Those two atoms are 3.39 Å apart. Of the host's other atoms, these have drawn apart: Ge–Si from 2.40 to 3.20 Å."}}, {"method": "HSE06, with r²SCAN's change to the finer mesh in its energy", "charge": -1, "stable_for_fermi_levels_eV": null, "net_spin_μB": 1, "structure": "One H lies between the sites, with 1 Si at 1.57 Å and 1 Ge at 1.72 Å. One Ga lies on a 4-fold site of Si, with 4 Ge at 2.41 Å. Those two atoms are 3.22 Å apart. Of the host's other atoms, these have drawn apart: Ge–Si from 2.40 to 3.29 Å. Its largest moments, in μB, are 0.16 on Ge and 0.15 on Si.", "energy_eV": {"HSE06": -3160.614}, "of_which_Kumagai_Oba_correction_eV": 0.069}, {"method": "HSE06, with r²SCAN's change to the finer mesh in its energy", "charge": -2, "stable_for_fermi_levels_eV": [1.05, 1.1], "net_spin_μB": 0, "structure": "One H lies between the sites, with 1 Si at 1.60 Å. One Ga lies on a 4-fold site of Si, with 4 Ge at 2.42 to 2.43 Å and 1 H at 2.60 Å. Those two atoms are 2.60 Å apart.", "energy_eV": {"HSE06": -3160.091}, "of_which_Kumagai_Oba_correction_eV": 0.331, "nearest_atoms": ["H 0.80 -0.80 -0.64", "Ga -0.80 0.80 0.64", "Si 1.71 -1.71 0.33", "Ge -2.21 2.21 2.01", "Ge 0.57 -0.57 2.08", "Ge 0.62 2.16 -0.78", "Ge -2.16 -0.62 -0.78", "Si -0.79 -2.01 -2.17", "Si 2.01 0.79 -2.17", "Ge 3.46 -0.57 -0.82", "Ge 0.57 -3.46 -0.82", "Ge 0.61 -0.61 -3.53"], "next_state_found": {"method": "HSE06", "higher_by_eV": {"HSE06": 0.53}, "net_spin_μB": 0, "structure": "One Ga lies on a 4-fold site of Si, with 4 Ge at 2.42 to 2.43 Å and 1 H at 2.92 Å. One H lies between the sites, with 1 Ge at 1.74 Å. Those two atoms are 2.92 Å apart."}}], "search": {"charges_tried": [-4, -3, -2, -1, 0, 1, 2], "r2SCAN_relaxations_in_the_small_cell": 299, "r2SCAN_relaxations_in_the_main_cell": 16, "HSE06_relaxations": 7}, "host_crystal": {"lattice": "relaxed in r²SCAN", "primitive_cell_Å": ["2.7725 -2.7725 0.0000", "-2.7725 0.0000 -2.7724", "2.7725 2.7725 0.0000"], "atoms_Å": ["Ge 2.7725 2.7725 0.0000", "Si 1.3863 -1.3863 -1.3862"], "static_permittivity_in_r2SCAN_xx_yy_zz": [13.0, 13.0, 13.0], "supercells": {"small": {"atoms": 64, "nearest_image_Å": 11.1}, "main": {"atoms": 216, "nearest_image_Å": 16.6, "matrix": [[3, 6, 3], [3, 0, 3], [3, 0, -3]], "k_point": [0.23, -0.23, -0.25]}, "large": {"atoms": 512, "nearest_image_Å": 22.2}}}, "run_times": ["search of many r²SCAN relaxations, four at a time, in the small cell, 11 runs (64 to 65 atoms): 450 to 1,261 s each on 16 vCPUs (AMD EPYC).", "r²SCAN relaxation, in the main cell, 17 runs: 5 to 10 s each on one H100.", "HSE06 band edges, in the primitive cell (2 atoms): 12 s on 32 vCPUs (AMD EPYC).", "r²SCAN band edges, in the primitive cell, 2 runs (2 atoms): 7 to 19 s each on 32 vCPUs (AMD EPYC).", "HSE06 relaxation, in the main cell, 8 runs: 10 to 29 s each on one H100.", "r²SCAN single point, in the main cell on 2×2×2 k-points, 9 runs: 7 to 13 s each on one H100.", "r²SCAN single point, in the main cell, 4 runs: 4 to 6 s each on one H100.", "r²SCAN relaxation, in the large cell, 3 runs: 13 to 18 s each on one H100."]}